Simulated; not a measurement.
{"formula": "Ca2MnO4", "space_group": "I4/mmm", "property": "magnetic ground state among collinear orders", "method": {"name": "r²SCAN+U (U = 1.7 eV on Mn)", "program": "dft", "known_error": "On oxides and halides with a U in our tests, it told rightly whether a magnet has a net moment or is an antiferromagnet in 158 of 184, missed measured ordered moments by 0.3 μB on average, and gave an order to 10 of 11 that really have none."}, "notes": ["The moments are spins alone, and a site's is that within a sphere whose radius is about 0.4 of its atom's shortest bond.", "A real form can lie above another if it is made at high pressure or temperature. DFT can also misrank two forms, as r²SCAN puts rutile above anatase, and hcp Co above bcc.", "In our tests on oxides, the gap in r²SCAN with a U missed measured ones by 0.5 eV on average, and was about as often too wide as too narrow."], "caution": "Some of these results are doubtful; see the notes after them.", "values": {"magnetic_order": "antiferromagnetic", "kind_of_order_is_decided_in_this_method": true, "net_moment_μB_per_formula_unit": 0.0, "site_moments_μB": {"Mn": [2.47, -2.47]}, "list_of_orders": [{"order": "the ground state's order (spins opposed in all of the Mn–Mn pairs at 3.71 Å and half at 6.44 Å)", "energy_meV_per_magnetic_atom": -68}, {"order": "spins opposed in half of the Mn–Mn pairs at 3.71 Å and half at 6.44 Å", "energy_meV_per_magnetic_atom": -40}, {"order": "spins opposed in none of the Mn–Mn pairs at 3.71 Å and all at 6.44 Å", "energy_meV_per_magnetic_atom": -0.1}, {"order": "parallel spins", "energy_meV_per_magnetic_atom": 0}]}, "structure": {"cell": {"a": 3.692, "c": 11.815}, "sites": [["Ca", "4e", 0, 0, 0.3547], ["Mn", "2a", 0, 0, 0], ["O", "4c", 0, 0.5, 0], ["O", "4e", 0, 0, 0.1628]], "relaxed_in": "r²SCAN+U (U = 1.7 eV on Mn)", "starting_structure": "a calculated one from the Materials Project"}, "ground_state": {"method": "r²SCAN+U", "program": "dft", "energy_above_hull_meV_per_atom": 7}, "notes_on_the_results": {"notes": ["By their coarse meshes of k-points, the list's energies can be several meV off.", "The crystal lies 7 meV per atom above another structure of this formula, one from the Materials Project in space group I4_1/acd.", "Spins are opposed in all of the Mn–Mn pairs at 3.69 Å and in none at 5.22 Å. The spins form alternating (110) layers, 2.6 Å apart. The pairs that O bridges at over 140° are Mn–O–Mn at 3.69 Å (180°), all opposed.", "This is the lowest state found from nine collinear starts. The list's distances and energies, per Mn, are from rougher runs with fewer k-points, on the structure relaxed from parallel spins. With the two compared states relaxed and with the full k-points, this state lies 70 meV per Mn below parallel spins. The list leaves out the state without moments, which lies at +2753."]}}